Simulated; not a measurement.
{"formula": "PrGdCu2O2Se2", "space_group": "P4mm", "property": "magnetic ground state among collinear orders", "method": {"name": "r²SCAN", "program": "our DFT code", "known_error": "On compounds whose moments are Gd's in our tests, it told rightly whether a magnet has a net moment or is an antiferromagnet in 74 of 88, and gave a net moment to 14 of the 68 antiferromagnets. Its competing phases and elements may have used any of our builds. Put on one zero, their energies agreed within 0.13 meV per atom in nine of ten, but about one magnetic run in fifty ended in another state."}, "notes": ["The moments are spins alone, and a site's is that within a sphere whose radius is about 0.4 of its atom's shortest bond.", "Pr is calculated as trivalent, with its 4f electrons held in the core, so their moment and levels are left out. Its PAW file is pslibrary's, regenerated with an added f projector that was set by agreement with VASP.", "r²SCAN binds monovalent Cu in oxides too weakly against divalent Cu and the metal, by about 0.1 eV for each Cu atom in our test against measurement. So it makes Cu₂O unstable against CuO and Cu, though the real one is stable. Pr's filled 4f level can really lie above the anions' bands, and narrow the gap greatly.", "The gap in r²SCAN is typically 20 to 30% too narrow, by our tests."], "caution": "Some of these results are doubtful; see the notes after them.", "structure": {"cell": {"a": 3.97, "c": 8.774}, "sites": [["Pr", "1a", 0, 0, 0], ["Gd", "1b", 0.5, 0.5, 0.2712], ["Cu", "2c", 0.5, 0, 0.6347], ["O", "2c", 0.5, 0, 0.1449], ["Se", "1a", 0, 0, 0.4634], ["Se", "1b", 0.5, 0.5, 0.8112]], "relaxed_in": "r²SCAN", "starting_structure": "a calculated one from the Open Quantum Materials Database"}, "values": {"magnetic_order_without_the_4f_moments_of_Pr": "antiferromagnetic", "kind_of_order_is_decided_in_this_method": true, "net_moment_without_the_4f_moments_of_Pr_μB_per_formula_unit": 0.0, "site_moments_without_the_4f_moments_of_Pr_μB": {"Gd": [6.85, -6.85]}, "list_of_orders": [{"order": "the ground state's order (spins opposed in all of the Gd–Gd pairs at 3.97 Å and none at 8.77 Å)", "energy_meV_per_magnetic_atom": -1.7}, {"order": "spins opposed in all of the Gd–Gd pairs at 3.97 Å and all at 8.77 Å", "energy_meV_per_magnetic_atom": -1.7}, {"order": "spins opposed in half of the Gd–Gd pairs at 3.97 Å and all at 8.77 Å", "energy_meV_per_magnetic_atom": -0.9}, {"order": "spins opposed in half of the Gd–Gd pairs at 3.97 Å and none at 8.77 Å", "energy_meV_per_magnetic_atom": -0.9}, {"order": "parallel spins", "energy_meV_per_magnetic_atom": 0}]}, "ground_state": {"method": "r²SCAN", "program": "our DFT code", "energy_above_hull_meV_per_atom": 3}, "notes_on_the_results": {"notes": ["By their coarse meshes of k-points, the list's energies can be several meV off.", "Spins are opposed in all of the Gd–Gd pairs at 3.97 Å and in none at 5.61 Å. The spins form alternating (110) layers, 2.8 Å apart.", "This is the lowest state found from six collinear starts. The list's distances and energies, per Gd, are from rougher runs with fewer k-points, on the structure relaxed from parallel spins. With the full k-points, and relaxed only where that promised a gain, this state lies 1.7 meV per Gd below parallel spins. Relaxing this order promised next to no gain, so its structure is the one to which the parallel start relaxed. The list leaves out further states, from 0.0 up."]}}